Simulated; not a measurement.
{"formula": "Sr3CaSn4O12", "space_group": "Pm", "property": "surface energy and band edges", "of": {"face": "(0 0 1)", "terminations": ["2 O, with SrO at 1.05 Å and 2 Sn at 1.19 Å beneath it as cut", "2 O, with Sr at 1.02 Å beneath it as cut"]}, "method": {"name": "r²SCAN on a slab", "program": "dft"}, "notes": ["The cut breaks 15.3 Sr–O (2.61 to 3.14 Å) and 8.8 Sn–O (2.05 to 2.07 Å) bonds per nm², for the two new faces together.", "The slab's two sides differ, so its energy and stress are their means, and any pair of numbers is in the order of the terminations.", "The slab is bare and stoichiometric. A learned potential (PET-OMat) chose its cut.", "The values leave out spin–orbit coupling.", "The remaining notes are on the crystal's structure and ground state.", "The gap in r²SCAN is typically 20 to 30% too narrow, by our tests."], "caution": "Some of these results are doubtful; see the notes after them.", "values": {"mean_surface_energy_J_per_m2": null, "ionisation_energy_eV": null, "electron_affinity_eV": null}, "structure": {"cell": {"a": 5.672, "b": 8.047, "c": 5.721, "beta": 89.93}, "sites": [["Sr", "1a", 0, 0, 0], ["Sr", "1a", 0.4836, 0, 0.4932], ["Sr", "1b", 0.4975, 0.5, 0.5594], ["Ca", "1b", 0.9841, 0.5, 0.0738], ["Sn", "2c", 0.4922, 0.2523, 0.0279], ["Sn", "2c", 0.993, 0.2517, 0.5307], ["O", "1a", 0.5627, 0, 0.0372], ["O", "1a", 0.9206, 0, 0.5507], ["O", "1b", 0.0632, 0.5, 0.4916], ["O", "1b", 0.4007, 0.5, 0.0158], ["O", "2c", 0.2069, 0.2113, 0.244], ["O", "2c", 0.2836, 0.2151, 0.7393], ["O", "2c", 0.708, 0.288, 0.3127], ["O", "2c", 0.787, 0.299, 0.8224]], "relaxed_in": "r²SCAN", "starting_structure": "a calculated one from the Materials Project", "slab": {"atoms": 60, "thickness_A": 17.2, "surface_cell": {"a": 5.67, "b": 8.05, "gamma": 90.0}}}, "ground_state": {"method": "r²SCAN", "program": "dft", "energy_above_hull_meV_per_atom": 8, "magnetic_order": "none"}, "notes_on_the_results": {"notes": ["As cut, the slab has an electric field inside, from a polar cut or from charge that passes between its sides, and it wasn't relaxed. Another termination of this face needn't have one. Such a field tilts a slab's levels, and makes its energy depend on its thickness. So its figures are unreliable, and none is given as a value."], "on_the_method": {"known_error": "None applies, since it gives no value."}}, "run_times": {"this_property": ["The learned potential PET-OMat, first guess at the structure, which DFT may not use (20 atoms): 10 s on 4 vCPUs (AMD EPYC).", "The learned potential PET-OMat, screening and relaxations of candidate slabs, 5 runs (at most 128 atoms): from 1.7 min (1 face) to 7.4 min (13 faces) on 16 vCPUs (AMD EPYC), summing to 19 min.", "r²SCAN single point, 20 runs: from 21 s (40 atoms, 9 k-points, cell with vacuum) to 11 min (100 atoms, 60 k-points, cell with vacuum) on 16 vCPUs, summing to 32 min.", "r²SCAN single point, 5 runs (20 atoms): from 16 s (48 k-points) to 42 s (72 k-points) on 4 vCPUs (Intel Xeon), summing to 2.5 min.", "r²SCAN relaxation in a fixed cell, 6 runs (cell with vacuum): from 34 s (40 atoms, 9 k-points, 6 steps) to 96 s (100 atoms, 6 k-points, 7 steps) on 16 vCPUs (Intel Xeon), summing to 5.7 min.", "r²SCAN single point with band energies, 3 runs (cell with vacuum): from 2.1 min (60 atoms, 16 k-points, bands at 38 k-points) to 9.3 min (100 atoms, 12 k-points, bands at 22 k-points) on 16 vCPUs (Intel Xeon), summing to 15 min.", "r²SCAN single point with band energies, 2 runs (20 atoms, bands at 1 k-point): 13 s (32 k-points) and 13 s (36 k-points) on 4 vCPUs (Intel Xeon).", "HSE06 single point (20 atoms, 32 k-points): 26 s on 16 vCPUs (AMD EPYC).", "HSE06 single point, 3 runs (cell with vacuum): from 39 s (40 atoms, 9 k-points) to 2.6 min (60 atoms, 6 k-points) on 16 vCPUs, summing to 5.0 min.", "Together these used 21 vCPU-hours.", "These runs were for 9 cuts of its faces together."]}}